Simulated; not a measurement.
{"formula": "Eu4Bi2O", "space_group": "I4/mmm", "property": "plasma frequency and Fermi velocity", "method": {"name": "r²SCAN+rVV10", "program": "The DFT code and BoltzTraP2 26.3.1", "known_error": "In our tests on 28 metals, its plasma frequencies missed the measured ones by 13% in the median and were mostly too high, most of all in the magnets Fe and FeSn, at 1.7 and 2.6 times the measured."}, "notes": ["BoltzTraP2 interpolated the bands from 264 irreducible k-points. The sums over the Fermi surface are at 300 K, without spin–orbit coupling. The plasma frequency is Drude's, unscreened. All electrons are taken to have one mean free path λ, which isn't calculated. Correlations that make electrons heavier are left out.", "These are the figures of the magnetic order that is given, and can change much with that order.", "The remaining notes are on the crystal's structure and ground state.", "r²SCAN can make the volume of a compound of divalent Eu 5% too small."], "caution": "Some of these results are doubtful; see the notes after them.", "structure": {"cell": {"a": 4.887, "c": 16.964}, "sites": [["Eu", "4c", 0, 0.5, 0], ["Eu", "4e", 0, 0, 0.1639], ["Bi", "4e", 0, 0, 0.3603], ["O", "2a", 0, 0, 0]], "relaxed_in": "r²SCAN+rVV10", "starting_structure": "a calculated one from the Materials Project"}, "values": {"plasma_frequency_eV": 0.54, "rms_fermi_velocity_1e5_m_per_s": 2.33, "resistivity_times_mean_free_path_1e-16_ohm_m2": 414, "lowest_plasma_frequency_eV": 0.53, "highest_plasma_frequency_eV": 0.55, "resistivity_times_mean_free_path_along_best_axis_1e-16_ohm_m2": 401, "resistivity_times_mean_free_path_along_worst_axis_1e-16_ohm_m2": 444, "spin_polarisation_of_current_percent": 100}, "ground_state": {"method": "r²SCAN+rVV10", "program": "dft", "energy_above_hull_meV_per_atom": 0, "magnetic_order": "ferromagnetic", "kind_of_order_is_decided_in_this_method": false}, "notes_on_the_results": {"notes": ["The plasma frequency is 0.53 eV in the ab plane and 0.55 along c, with a root mean square of 0.54.", "The resistivity times λ is 401 × 10⁻¹⁶ Ω m² in the ab plane and 444 along c, with a harmonic mean of 414.", "The mean plasma frequency is 0.54 eV for the majority spin and 0.00 eV for the minority spin, which add in squares. In these sums the two spins have 0.06 and 0.00 states per eV and atom. With one relaxation time, the current's spin polarisation is 100%, in favour of the majority spin.", "r²SCAN+rVV10 puts europium's filled 4f states too high, so the real crystal may be a semiconductor, with no Fermi surface.", "In this method it has few carriers, whose number rests on a slight overlap of the bands, so these figures are only rough.", "The remaining notes are on the crystal's structure and ground state.", "The magnetic order is undecided, since the lowest states are too close to rank with confidence.", "r²SCAN puts europium's filled 4f states too high, which often closes a gap, and then makes its magnetic order unreliable. In that functional the crystal's electrons nearly fill whole bands, so the real one may well be a semiconductor.", "Spin–orbit coupling takes the ground state's density of states at the Fermi level from 0.07 to 0.17 per eV per atom.", "r²SCAN+rVV10 can choose the wrong magnetic order in a metal."]}, "run_times": {"this_property": ["r²SCAN+rVV10 single point with band energies, 5 runs (7 atoms, 392 k-points, spin-polarised): from 18 s (bands at 108 k-points) to 56 s (bands at 320 k-points) on 16 vCPUs, summing to 2.9 min.", "BoltzTraP2, band interpolation and Boltzmann transport, 3 runs (7 atoms, 26 bands): from 8 s (108 irreducible k-points) to 9 s (46 irreducible k-points) on 4 vCPUs (AMD EPYC), summing to 25 s.", "Together these used 48 vCPU-minutes."]}}